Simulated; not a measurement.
{"formula": "Rb3CaF6", "space_group": "P-1", "property": "magnetic ground state among collinear orders", "method": {"name": "r²SCAN", "program": "dft", "known_error": "On insulators without a U in our tests, it told rightly whether a magnet has a net moment or is an antiferromagnet in 124 of 135, missed measured ordered moments by 0.4 μB on average, and gave an order to 9 of 22 that really have none. Its competing phases and elements may have used any of our builds. Put on one zero, their energies agreed within 0.13 meV per atom in nine of ten, but about one magnetic run in fifty ended in another state."}, "notes": ["The moments are spins alone, and a site's is that within a sphere whose radius is about 0.4 of its atom's shortest bond.", "A label such as F2 counts that element's sites, in the structure's order.", "Where the moments lie on non-metals, the gap in r²SCAN can be far narrower than a hybrid functional's."], "caution": "Some of these results are doubtful; see the notes after them.", "values": {"magnetic_order": "ferromagnetic", "kind_of_order_is_decided_in_this_method": false, "net_moment_μB_per_formula_unit": 1.0, "magnetisation_T": 0.058, "site_moments_μB": {"F2": 0.04, "F3": 0.46}, "list_of_orders": [{"order": "spins opposed in none of the F3–F3 pairs at 4.69 Å, all at 5.52 Å and all at 5.68 Å", "energy_meV_per_magnetic_atom": 0.0}, {"order": "parallel spins", "energy_meV_per_magnetic_atom": 0}, {"order": "spins opposed in all of the F3–F3 pairs at 4.69 Å, none at 5.52 Å and all at 5.68 Å", "energy_meV_per_magnetic_atom": 0.1}, {"order": "spins opposed in none of the F3–F3 pairs at 4.69 Å, none at 5.52 Å and all at 5.68 Å", "energy_meV_per_magnetic_atom": 0.1}]}, "structure": {"cell": {"a": 5.605, "b": 6.646, "c": 6.813, "alpha": 95.77, "beta": 113.6, "gamma": 114.42}, "sites": [["Rb", "1a", 0, 0, 0], ["Rb", "2i", 0.4591, 0.1866, 0.7283], ["Ca", "1g", 0, 0.5, 0.5], ["F", "2i", 0.0595, 0.7848, 0.3389], ["F", "2i", 0.2285, 0.7715, 0.8261], ["F", "2i", 0.501, 0.6025, 0.6179]], "relaxed_in": "r²SCAN", "starting_structure": "a calculated one from the Alexandria database"}, "ground_state": {"method": "r²SCAN", "program": "dft", "energy_above_hull_meV_per_atom": 70}, "notes_on_the_results": {"notes": ["By their coarse meshes of k-points, the list's energies can be several meV off.", "The lowest orders that were compared lie within 1 meV per magnetic atom of each other, so in this method the crystal would order only below about 10 K, if at all, unless other pairs of spins couple more strongly.", "The magnetic order is undecided, since the lowest states are too close to rank with confidence. One of them has opposed spins and no net moment, and the values are for another.", "This is the lowest state found from 18 collinear starts. The list's distances and energies, per magnetic atom, are from rougher runs with fewer k-points, on the structure relaxed from parallel spins. With the full k-points, and relaxed only where that promised a gain, the best other state lies within 0.1 meV per magnetic atom of it. In the rougher runs, an opposed order at +0.1 meV per magnetic atom has a gap in r²SCAN that is 0.08 eV wider than parallel spins'. The list leaves out further states, from +0.1 up. The atoms that count as magnetic here are 1/3 of the F."]}}